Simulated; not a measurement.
{"formula": "CsFeScSe3", "space_group": "Cmcm", "property": "relaxed structure and formation energy", "method": {"name": "r²SCAN+rVV10", "program": "dft"}, "notes": ["A learned potential took the relaxation's first steps, and DFT finished it. No distortion of lower symmetry was looked for, except any that an order of spins or orbitals brings, so the crystal may be unstable against one.", "The hull is built from a list of measured and predicted phases of these elements, in the same method. Most of those were relaxed by a learned potential and then loosely by DFT, which in a few left the potential's cell as it was.", "In our tests the cohesive energies of 22 transition metals missed by 0.4 eV per atom on average, and a compound carries its elements' errors in proportion.", "A label such as Se1 counts that element's sites, in the structure's order.", "r²SCAN+rVV10 can give a metal moments that are too large, or that the real one lacks, and can choose the wrong order.", "r²SCAN puts the magnetic metals Cr, Fe and Co too low in energy beside many of their compounds, so this crystal's energy above the hull may be too high."], "caution": "Some of these results are doubtful; see the notes after them.", "values": {"formation_energy_eV_per_atom": -1.391, "energy_above_hull_meV_per_atom": 27, "cohesive_energy_eV_per_atom": 4.39, "band_gap_eV": 0.0, "states_at_fermi_level_per_eV_per_atom": 0.07, "unenhanced_sommerfeld_coefficient_mJ_per_K2_per_mol_of_atoms": 0.18, "density_g_per_cm3": 4.77, "volume_Å3_per_atom": 27.32, "magnetic_order": "antiferromagnetic", "kind_of_order_is_decided_in_this_method": true, "net_moment_μB_per_formula_unit": 0.0, "dimensions_of_bonding": 3, "is_polar": false, "nearest_neighbours_Å": {"Fe–Se": 2.41, "Sc–Se": 2.74, "Cs–Se": 3.57}, "neighbours": {"Cs": "8 Se (2 at 3.57, 4 at 3.64 and 2 at 3.78 Å)", "Fe": "4 Se (2 at 2.41 and 2 at 2.44 Å) and 4 Sc at 3.29 Å [FeSe₄ tetrahedron]", "Sc": "6 Se (4 at 2.74 and 2 at 2.75 Å) and 4 Fe at 3.29 Å [ScSe₆ octahedron, angles 87 to 93°]", "Se1": "2 Fe at 2.44 Å (109° apart), 2 Sc at 2.75 Å and 2 Cs at 3.57 Å", "Se2": "1 Fe at 2.41 Å, 2 Sc at 2.74 Å and 3 Cs (2 at 3.64 and 1 at 3.78 Å)"}, "shortest_distances_of_other_pairs_Å": {"Cs–Cs": 3.97, "Fe–Fe": 3.97, "Sc–Sc": 3.97}, "lowest_mixture_of_other_formulas": [{"formula": "CsSc3Se5", "space_group": "Pnma", "share_of_atoms": 0.5, "formation_energy_eV_per_atom": -1.97, "structure_is_by_analogy": true}, {"formula": "CsFeSe2", "space_group": "Immm", "share_of_atoms": 0.444, "formation_energy_eV_per_atom": -0.975, "structure_is_by_analogy": true}, {"formula": "Fe", "share_of_atoms": 0.056}], "energy_above_that_mixture_meV_per_atom": 27}, "structure": {"cell": {"a": 3.972, "b": 15.992, "c": 10.322}, "sites": [["Cs", "4c", 0, 0.2556, 0.25], ["Fe", "4c", 0, 0.5306, 0.25], ["Sc", "4a", 0, 0, 0], ["Se", "4c", 0, 0.9414, 0.25], ["Se", "8f", 0, 0.3876, 0.5538]], "relaxed_in": "r²SCAN+rVV10", "before_relaxation": {"source": "a calculated one, made by putting other elements into a structure from the Materials Project or the Crystallography Open Database and relaxing it with the learned potential PET-OMat", "space_group": "Cmcm", "cell": {"a": 4.005, "b": 16.413, "c": 10.342}, "sites": [["Cs", "4c", 0, 0.2549, 0.25], ["Fe", "4c", 0, 0.5305, 0.25], ["Sc", "4a", 0, 0, 0], ["Se", "4c", 0, 0.9428, 0.25], ["Se", "8f", 0, 0.3901, 0.5563]]}}, "notes_on_the_results": {"notes": ["The states at the Fermi level are averaged over about 0.1 eV. Its bands overlap so little that this average may be what gives it most of them, so they and the Sommerfeld coefficient are only rough.", "Through its 4 Se, Fe shares edges with 4 Sc, and corners with 2 Fe (Fe–Se–Fe 109°). Through its 6 Se, Sc shares edges with 4 Fe and 2 Sc, and corners with 2 Sc (Sc–Se–Sc 140°). That count leaves out Cs.", "The formation energy is relative to bcc Cs, ferromagnetic bcc Fe, hcp Sc (ferromagnetic in r²SCAN+rVV10, unlike the real metal; the moments lower that metal by about 40 meV per Sc atom) and trigonal Se.", "Another structure of this formula, one from Alexandria in space group P2_1/m, lies 4 meV per atom below the crystal, which counts as a tie, and its volume is about 4% larger.", "Any gap is under 0.05 eV, as the valence and conduction bands touch or nearly do. They are at most 0.04 eV apart.", "Its bands, in r²SCAN+rVV10, touch or overlap only slightly, and that functional can close a real gap."], "on_the_method": {"known_error": "On compounds with a large volume per atom in our tests, it missed measured formation enthalpies by 0.06 eV per atom and volumes by 1.7% on average. Its competing phases and elements may have used any of our builds. Put on one zero, their energies agreed within 0.13 meV per atom in nine of ten, but about one magnetic run in fifty ended in another state."}}, "run_times": {"relaxation_and_ground_state": ["r²SCAN+rVV10 single point (12 atoms, 48 k-points, spin-polarised): 67 s on 4 vCPUs (AMD EPYC).", "r²SCAN+rVV10 single point, 4 runs (spin-polarised, light settings): from 24 s (12 atoms, 144 k-points) to 36 s (24 atoms, 72 k-points) on 16 vCPUs (AMD EPYC), summing to 1.9 min.", "r²SCAN+rVV10 relaxation, 2 runs (spin-polarised): 20 s (12 atoms, 120 k-points, 5 steps) and 43 s (24 atoms, 60 k-points, 4 steps) on 16 vCPUs.", "r²SCAN+rVV10 single point (12 atoms, 144 k-points, light settings): 17 s on 4 vCPUs (AMD EPYC).", "r²SCAN+rVV10 single point, 9 runs (spin-polarised): from 15 s (12 atoms, 144 k-points, light settings) to 1.8 min (24 atoms, 144 k-points) on 16 vCPUs (AMD EPYC), summing to 5.1 min.", "r²SCAN+rVV10 single point with band energies, 2 runs (24 atoms, 144 k-points, spin-polarised): 58 s (bands at 15 k-points) and 2.1 min (bands at 127 k-points) on 16 vCPUs (AMD EPYC).", "Together these used 3.1 vCPU-hours."]}}